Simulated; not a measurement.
{"formula": "Sc3Te4", "space_group": "Cmmm", "property": "plasma frequency and Fermi velocity", "method": {"name": "r²SCAN+rVV10", "program": "The DFT code and BoltzTraP2 26.3.1", "known_error": "In our tests on 28 metals, its plasma frequencies missed the measured ones by 13% in the median and were mostly too high, most of all in the magnets Fe and FeSn, at 1.7 and 2.6 times the measured."}, "notes": ["BoltzTraP2 interpolated the bands from 432 irreducible k-points. The sums over the Fermi surface are at 300 K, without spin–orbit coupling. The plasma frequency is Drude's, unscreened. All electrons are taken to have one mean free path λ, which isn't calculated. Correlations that make electrons heavier are left out."], "values": {"plasma_frequency_eV": 3.16, "rms_fermi_velocity_1e5_m_per_s": 5.69, "resistivity_times_mean_free_path_1e-16_ohm_m2": 28.4, "lowest_plasma_frequency_eV": 2.96, "highest_plasma_frequency_eV": 3.31, "resistivity_times_mean_free_path_along_best_axis_1e-16_ohm_m2": 26.7, "resistivity_times_mean_free_path_along_worst_axis_1e-16_ohm_m2": 31.1}, "structure": {"cell": {"a": 8.321, "b": 11.494, "c": 4.108}, "sites": [["Sc", "2a", 0, 0, 0], ["Sc", "4f", 0.25, 0.25, 0.5], ["Te", "4h", 0.251, 0, 0.5], ["Te", "4i", 0, 0.257, 0]], "relaxed_in": "r²SCAN+rVV10", "starting_structure": "a calculated one from the Alexandria database"}, "ground_state": {"method": "r²SCAN+rVV10", "program": "dft", "energy_above_hull_meV_per_atom": 19, "magnetic_order": "none"}, "notes_on_the_results": {"notes": ["The plasma frequency is 3.31 eV along c, 3.19 along a and 2.96 along b, with a root mean square of 3.16. On their own k-mesh, these sums have 0.33 states per eV and atom at the Fermi level.", "The resistivity times λ is 26.7 × 10⁻¹⁶ Ω m² along c, 27.7 along a and 31.1 along b, with a harmonic mean of 28.4.", "The remaining notes are on the crystal's structure and ground state.", "The crystal lies 19 meV per atom above another structure of this formula, one built by analogy with a form of Y₃Te₄, in space group Pbam."]}, "run_times": {"this_property": ["r²SCAN+rVV10 single point with band energies, 5 runs (7 atoms, 240 k-points): from 9 s (bands at 74 k-points) to 18 s (bands at 320 k-points) on 16 vCPUs (AMD EPYC), summing to 57 s.", "BoltzTraP2, band interpolation and Boltzmann transport, 3 runs (7 atoms, 4 bands): from 3 s (74 irreducible k-points) to 4 s (432 irreducible k-points) on 4 vCPUs (AMD EPYC), summing to 10 s.", "Together these used 16 vCPU-minutes."]}}